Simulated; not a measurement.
{"formula": "CsCoCl3·2H2O", "space_group": "Pcca", "property": "surface energy and band edges", "of": {"face": "(0 1 0)", "termination": "half a plane of Cs, with 2 Cl at 1.74 Å beneath it as cut"}, "method": {"name": "r²SCAN+U (U = 2.3 eV on Co) on a slab", "program": "dft"}, "notes": ["The cut leaves half of one plane on each side, and a face that ends in a whole plane can have very different values.", "The cut breaks 15.8 Cs–Cl (3.47 to 3.73 Å) and 3.9 Cs–O (3.57 Å) bonds per nm², besides 3.9 Cs–O (3.72 Å) contacts, for the two new faces together.", "In the slab's middle, the orbitals that have a U started from the crystal's own filling. Near its faces they went on from a thinner slab's, which had started from that too. The free atoms were slightly shaken. The outer ions' other fillings weren't searched, and one may lie lower.", "The slab is bare and stoichiometric. A learned potential (PET-OMat) chose its cut and starting positions, from which r²SCAN+U relaxed it, with its middle held.", "The remaining notes are on the crystal's structure and ground state.", "In our tests on five chlorides and bromides, the gap in r²SCAN with a U was up to 1.5 eV too narrow.", "r²SCAN+U can choose the wrong magnetic order, or give one to a crystal that really has none."], "caution": "Some of these results are doubtful; see the notes after them.", "structure": {"cell": {"a": 8.841, "b": 7.208, "c": 11.461}, "sites": [["Cs", "4d", 0.25, 0, 0.1476], ["Co", "4c", 0, 0.4779, 0.25], ["O", "8f", 0.0653, 0.3097, 0.8652], ["H", "8f", 0.0201, 0.3162, 0.9429], ["H", "8f", 0.1748, 0.3025, 0.8777], ["Cl", "4e", 0.25, 0.5, 0.1521], ["Cl", "8f", 0.0868, 0.241, 0.389]], "relaxed_in": "r²SCAN+U (U = 2.3 eV on Co)", "starting_structure": "a calculated one from the Materials Cloud three-dimensional crystals database, as copied in the data set Massive Atomic Diversity", "slab": {"atoms": 132, "thickness_A": 21.6, "surface_cell": {"a": 8.84, "b": 11.46, "gamma": 90.0}}}, "values": {"surface_energy_J_per_m2": null, "ionisation_energy_eV": null, "electron_affinity_eV": null}, "ground_state": {"method": "r²SCAN+U", "program": "dft", "energy_above_hull_meV_per_atom": 0, "magnetic_order": "antiferromagnetic"}, "notes_on_the_results": {"notes": ["The slab, or the cell that it's set against, may not have kept the crystal's state of spins and orbitals. So its figures are unreliable, and none is given as a value."], "on_the_method": {"known_error": "None applies, since it gives no value."}}, "run_times": {"this_property": ["The learned potential PET-OMat, first guess at the structure, which DFT may not use (44 atoms): 23 s on 4 vCPUs (AMD EPYC).", "The learned potential PET-OMat, screening and relaxations of candidate slabs, 4 runs: from 3.6 min (at most 96 atoms, 1 face) to 16 min (at most 200 atoms, 6 faces) on 16 vCPUs, summing to 34 min.", "r²SCAN+U relaxation in a fixed cell, 11 runs (spin-polarised): from 71 s (44 atoms, 6 k-points, cell with vacuum, 6 steps) to 15 min (132 atoms, 4 k-points, cell with vacuum, 6 steps) on 16 vCPUs (Intel Xeon), summing to 56 min.", "r²SCAN+U single point, 15 runs (spin-polarised): from 25 s (44 atoms, 18 k-points) to 9.7 min (132 atoms, 6 k-points, cell with vacuum) on 16 vCPUs, summing to 34 min.", "r²SCAN+U single point with band energies, 6 runs (spin-polarised): from 16 s (44 atoms, 12 k-points, bands at 1 k-point) to 9.2 min (132 atoms, 6 k-points, bands at 17 k-points, cell with vacuum) on 16 vCPUs (Intel Xeon), summing to 27 min.", "HSE06 single point (44 atoms, 8 k-points, spin-polarised): 90 s on 32 vCPUs (Intel Xeon).", "HSE06 single point, 3 runs (4 k-points, spin-polarised, cell with vacuum): from 3.9 min (44 atoms) to 17 min (88 atoms) on 16 vCPUs (Intel Xeon), summing to 33 min.", "Together these used 50 vCPU-hours.", "These runs were for 4 cuts of its faces together."]}}